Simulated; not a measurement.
{"formula": "Mg6PtBi2", "space_group": "P-62m", "property": "optical response and colour of a metal", "method": {"name": "r²SCAN", "program": "dft", "known_error": "In our tests on 21 metals, its reflectance near 633 nm missed the measured one by 4 percentage points in the median, but by 19 to 28 in copper, TiN and AuAl₂, and in an earlier test by 38 in VN."}, "notes": ["The spectrum is that of independent particles, without local fields or spin–orbit coupling. The free electrons' damping isn't calculated, but taken as 0.1 eV. The transitions between bands are smeared by 0.1 eV, and their lifetimes, which would smooth peaks and dips, are left out.", "A reflectance is a flat surface's at normal incidence, and the colour is that of its mirror reflection in daylight. They and ε are means over polarisations. The film is free-standing and has that mean ε, and the sunlight is AM1.5G. The sphere is far smaller than the wavelength, and a value for a range is a mean over photon energy.", "The lowest plasmon is taken as the first energy at which ε₁ rises through zero with an ε₂ under 2, or under 5 if that zero is sharp. The strongest peak of energy loss can lie far higher. Over 8 eV ε₁ often grazes zero, so the plasmon can be many eV wide, and another zero could have counted. Its energy hasn't been tested against measurement."], "values": {"unscreened_plasma_energy_of_free_electrons_eV": 4.28, "least_unscreened_plasma_energy_over_polarisations_eV": 3.7, "polarisation_of_plasmon_and_onset": "along c", "lowest_plasmon_eV": 12.77, "interband_onset_eV": null, "reflectance_percent": {"450 nm": 55, "550 nm": 57, "633 nm": 53, "650 nm": 52}, "permittivity_at_633_nm": {"ε1": 10, "ε2": 23}, "interband_ε2": {"0.5 eV": 12, "0.75 eV": 13, "1 eV": 17, "1.25 eV": 20, "1.5 eV": 17, "2 eV": 24, "3 eV": 15, "5 eV": 5.4}, "colour_CIELAB": {"L*": 80, "a*": -2, "b*": 1, "C*": 2}, "sunlight_absorbed_by_an_opaque_piece_percent": 46, "daylight_through_a_10_nm_film_percent": 18, "width_of_hyperbolic_range_eV": 0.0, "absorption_of_a_small_sphere_in_water_um2_per_um3": {"400 to 700 nm": 14, "700 to 1350 nm": 6.0}, "mean_interband_ε2_from_800_to_2500_nm": 16}, "structure": {"cell": {"a": 7.61, "c": 4.12}, "sites": [["Mg", "3f", 0.3592, 0, 0], ["Mg", "3g", 0.7682, 0, 0.5], ["Pt", "1a", 0, 0, 0], ["Bi", "2d", "1/3", "2/3", 0.5]], "relaxed_in": "r²SCAN", "starting_structure": "a calculated one from the Alexandria database"}, "ground_state": {"method": "r²SCAN", "program": "dft", "energy_above_hull_meV_per_atom": 21, "magnetic_order": "none"}, "notes_on_the_results": {"notes": ["The free electrons' plasma energy is 4.28 eV (3.7 across c and 5.3 along c). The plasmon is given for light polarised along c, where the crystal conducts best. That polarisation's ε₁ first rises through zero at 1.05 eV, but with an ε₂ of 11 that is too damped to count as a plasmon. The lowest zero that is sharp, or has little loss, is the plasmon at 12.77 eV.", "Up to 8 eV, the mean ε₂ of the transitions between bands has local peaks of 22 at 1.3 eV and 26 at 2.1 eV. For light polarised along c, the ε₂ of the transitions between bands is already over 1 at 0.3 eV, the lowest energy that is looked at, so no onset is given. A clear window, in which it stays under 1 just above the plasmon, is looked for only where the plasmon lies under 5 eV.", "At 633 nm, by axis, ε is 16 + 25i across c and −2.0 + 18i along c.", "Between 0.5 and 5 eV, a small sphere of it in water absorbs with its most prominent peak at 1.54 eV, where its cross-section for each volume is 7.8 μm² per μm³ and ε is −1.1 + 14i for the polarisation that absorbs most. By 5 eV that cross-section has risen further, to 93. The sphere's plasmon needs ε₁ near −3.5 and a small ε₂.", "From 1.84 eV to 2.30 eV, ε₁ is negative for one polarisation and positive for another, and that is the widest of several such stretches. But to count as hyperbolic it has to be larger in size than ε₂ in both, and no such range is 0.05 eV wide. Within that stretch it comes nearest at 1.92 eV, where ε is 16 + 22i across c and −2.3 + 19i along c."]}, "run_times": {"this_property": ["r²SCAN single point with independent-particle optics (9 atoms, 396 k-points, 119 bands, k·p interpolation between the k-points): 86 s on 4 vCPUs (AMD EPYC)."]}}